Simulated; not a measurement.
{"material": "Lu₅Si₃ on 6H-SiC(0001)", "family": "contacts to silicon carbide", "design": {"semiconductor": "6H-SiC", "face": "(0001)", "contact": "Lu5Si3"}, "name": "Lu₅Si₃ on 6H-SiC(0001)", "semiconductor": "6H-SiC", "semiconductor_face": "(0001)", "contact": "Lu5Si3", "contact_structure": "relaxed from COD 7222809", "contact_space_group": "P6_3/mcm", "spin": "none, so any magnetic order is left out", "terminating_element": null, "segregated_element": null, "method": "Periodic cells of alternating semiconductor and contact, each with two interfaces and its own orientation of the contact, which takes the strain. The learned potential PET-MAD chose each cell's endings and arrangement. Our DFT code then relaxed all but the semiconductor's middle in r²SCAN (PAW, 480 eV). A barrier joins r²SCAN's Fermi level to the bulk's HSE06 band edges through the electrostatic potential in that middle, with spin–orbit coupling in the valence edge. It is the named face's, and the interface energy is the mean of that face's and the opposite one's. The interface energy is against the bulk semiconductor and the strained contact, whose strain energy is the learned potential's, at the chemical potentials given, which are in the middle of any range that is left free, and against the pure element for any added atoms. That with no reservoir has each cell at the potentials that favour it least, of those that the two crystals allow. A relaxation has settled once its forces are under 0.12 eV/Å and the next step promises under 0.03 eV, or once they are under 0.35 eV/Å and two steps have gained under 0.03 eV.", "check_against_measurements": {"summary": "This method failed its comparison with measurements on such contacts. Against 8 published barriers of cleanly laid or reacted contacts on bare 6H-SiC, it was 0.39 eV off (root mean square), and 0.18 eV too high on average. Seven more, on oxygen-covered 3C-SiC, were 0.71 eV too low. Over all 15, the difference between two contacts was 0.51 eV off, which is worse than the 0.41 eV of predicting none, and had the right sign in only 12 of 23 pairs that differ by 0.2 eV or more. Most compounds, and interface energies, are unchecked. The calculated gaps are 0.11 to 0.14 eV under the measured ones in Hara's thesis (Kyoto University). So these values are this method's, and aren't known to be a real contact's.", "properties": {}}, "known_limit": "Where our DFT code holds a lanthanide's 4f shell in the core, it uses pslibrary's PAW files with an added f projector. That projector was set by agreement with VASP, so a repeat in VASP isn't wholly independent.", "notes": ["with one cell, the barrier is that of the arrangement found, and another search could give a different one", "on this polar face the barrier is rough, as the potential's slope in the semiconductor's middle is followed in a straight line to the face", "the 4f electrons of Lu are held in the core, as for a trivalent atom", "every interface is clean and at 0 K; the search lets the outer 3 to 4 Å of each crystal mix, which for a reactive metal can take up most or all of the contact, as that may be only 11 Å thick", "the search is short and can miss the lowest arrangement, and the barriers have no image lowering or band bending", "the k-mesh is shifted to leave out the zone's centre, so states at a band's very edge aren't sampled; a negative barrier means that the Fermi level lies in the band, and its size is rough", "VASP supplied the band edges' small steps from the k-mesh to the true extrema, and the spin–orbit shift", "the search could add or remove outer atoms, so the element that meets the contact needn't be the one that usually ends this face"], "electron_barrier_eV": 1.17, "hole_barrier_eV": 1.74, "hse06_band_gap_eV": 2.91, "interface_energy_J_per_m2": 1.5, "interface_energy_with_no_reservoir_J_per_m2": 1.59, "values_are": "means over the cells", "cells_without_a_result": 0, "barrier_standard_error_eV": 0.27, "barrier_standard_error_is": "from the 0.27 eV by which such a contact's cells usually scatter", "chemical_potentials_against_the_elements_eV": {"Si": -0.36, "C": -0.36, "Lu": -1.06}, "cells": [{"contact_face": "(0001)", "contact_strains_percent": [-0.7, -0.7], "area_angstrom2": 57.4, "formula": "C63Lu22Si78", "electron_barrier_eV": 1.17, "hole_barrier_eV": 1.74, "interface_energy_J_per_m2": 1.5, "rough_electron_barrier_at_the_opposite_face_eV": 1.28, "k_mesh": [4, 4, 1], "largest_force_eV_per_angstrom": 0.051, "relaxation_settled": true, "thickest_mixed_layer_angstrom": 1.1, "contact_atoms": 36, "contact_atoms_over_3.6_angstrom_from_the_semiconductors": 20, "structure_from_the_learned_potential": {"lattice_angstrom": [[-1.538, 7.993, 0.0], [-6.153, -5.329, 0.0], [0.163, 5.529, 36.459]], "species": ["Si", "Lu", "Lu", "Si", "Si", "Lu", "Si", "Si", "Lu", "Lu", "Lu", "Si", "Lu", "C", "C", "C", "C", "C", "C", "C", "Si", "Si", "Si", "Si", "Si", "Si", "Si", "C", "C", "C", "C", "C", "C", "C", "Si", "Si", "Si", "Si", "Si", "Si", "Si", "C", "C", "C", "C", "C", "C", "C", "Si", "Si", "Si", "Si", "Si", "Si", "Si", "C", "C", "C", "C", "C", "C", "C", "Si", "Si", "Si", "Si", "Si", "Si", "Si", "C", "C", "C", "C", "C", "C", "C", "Si", "Si", "Si", "Si", "Si", "Si", "Si", "C", "C", "C", "C", "C", "C", "C", "Si", "Si", "Si", "Si", "Si", "Si", "Si", "C", "C", "C", "C", "C", "C", "C", "Si", "Si", "Si", "Si", "Si", "Si", "Si", "C", "C", "C", "C", "C", "C", "C", "Si", "Si", "Si", "Si", "Si", "Si", "Si", "C", "C", "C", "C", "C", "C", "C", "Si", "Si", "Si", "Si", "Si", "Si", "Si", "Si", "Si", "Si", "Lu", "Lu", "Lu", "Lu", "Lu", "Lu", "Si", "Lu", "Si", "Lu", "Si", "Lu", "Lu", "Si", "Lu", "Lu", "Lu", "Si", "Si", "Lu", "Lu"], "cartesian_positions_angstrom": [[-5.324, 1.039, -15.051], [-2.089, 6.305, -15.14], [-3.247, 3.054, -15.303], [-1.185, 1.108, -14.982], [-3.196, -2.679, -14.448], [-6.006, -1.724, -14.847], [-6.435, 0.604, -13.012], [-1.926, 2.392, -13.061], [-3.505, -0.318, -12.552], [-0.14, 0.346, -12.199], [-2.807, 5.144, -12.156], [-6.229, -1.691, -12.132], [-4.662, 2.622, -12.14], [-3.064, -1.755, -10.483], [-4.553, 0.892, -10.458], [-6.176, 3.517, -10.472], [-3.117, 3.565, -10.398], [-1.588, 6.207, -10.373], [-1.504, 0.86, -10.357], [-6.149, -1.772, -10.278], [-3.023, 1.77, -9.783], [-4.668, 4.477, -9.798], [-4.575, -0.866, -9.78], [-6.172, 1.713, -9.799], [-1.558, -0.891, -9.737], [-6.139, -3.57, -9.723], [-1.562, 4.439, -9.714], [-4.633, 4.448, -7.893], [-3.071, 1.783, -7.878], [-6.148, 1.767, -7.897], [-4.604, -0.881, -7.879], [-1.548, -0.896, -7.845], [-6.145, -3.561, -7.848], [-1.55, 4.438, -7.842], [-4.616, 2.666, -7.262], [-3.075, 0.008, -7.232], [-1.536, 7.978, -7.24], [-6.149, -0.002, -7.242], [-3.093, 5.326, -7.232], [-4.613, -2.657, -7.235], [-1.54, 2.658, -7.227], [-4.615, -2.661, -5.343], [-6.153, -0.0, -5.348], [-3.079, 0.003, -5.339], [-4.618, 2.666, -5.358], [0.002, -0.005, -5.346], [-1.538, 2.662, -5.339], [-3.083, 5.325, -5.34], [-6.152, -3.556, -4.72], [-1.539, 4.441, -4.721], [-4.615, -0.887, -4.718], [-6.151, 1.776, -4.722], [-1.54, -0.889, -4.721], [-3.08, 1.778, -4.72], [-4.618, 4.438, -4.72], [-6.153, -3.553, -2.831], [-1.538, 4.441, -2.831], [-4.615, -0.888, -2.831], [-6.153, 1.776, -2.831], [-1.538, -0.888, -2.831], [-3.077, 1.776, -2.831], [-4.615, 4.441, -2.831], [-1.538, 0.888, -2.204], [-3.077, 3.553, -2.204], [-6.153, -1.776, -2.204], [-1.538, 6.217, -2.204], [-3.077, -1.776, -2.204], [-4.615, 0.888, -2.204], [-6.153, 3.553, -2.204], [-1.538, 0.888, -0.317], [-3.077, 3.553, -0.317], [-6.153, -1.776, -0.317], [-1.538, 6.217, -0.317], [-3.077, -1.776, -0.317], [-4.615, 0.888, -0.317], [-6.153, 3.553, -0.317], [-4.615, -2.664, 0.314], [-6.153, 0.0, 0.314], [-3.077, 0.0, 0.314], [-4.615, 2.664, 0.314], [0.0, 0.0, 0.314], [-1.538, 2.664, 0.314], [-3.077, 5.329, 0.314], [-4.615, -2.664, 2.206], [-6.153, 0.0, 2.206], [-3.077, 0.0, 2.206], [-4.615, 2.664, 2.206], [0.0, 0.0, 2.206], [-1.538, 2.664, 2.206], [-3.077, 5.329, 2.206], [-1.538, 0.888, 2.831], [-3.077, 3.553, 2.831], [-6.153, -1.776, 2.831], [-1.538, 6.217, 2.831], [-3.077, -1.776, 2.831], [-4.615, 0.888, 2.831], [-6.153, 3.553, 2.831], [-1.531, 0.887, 4.728], [-3.082, 3.556, 4.72], [-6.158, -1.782, 4.728], [-1.537, 6.211, 4.72], [-3.071, -1.771, 4.72], [-4.615, 0.889, 4.722], [-6.155, 3.561, 4.728], [-6.153, -3.553, 5.371], [-1.546, 4.433, 5.349], [-4.616, -0.895, 5.333], [-6.159, 1.781, 5.333], [-1.527, -0.891, 5.349], [-3.071, 1.78, 5.333], [-4.618, 4.453, 5.349], [-6.163, 1.781, 7.216], [-4.614, -0.896, 7.217], [-3.069, 1.783, 7.217], [-4.62, 4.461, 7.251], [-1.552, 4.428, 7.251], [-1.519, -0.891, 7.251], [-6.153, -3.551, 7.302], [-4.618, 2.668, 7.808], [-6.154, -0.002, 7.809], [-3.074, 0.002, 7.809], [-3.076, 5.331, 7.892], [-7.68, 2.656, 7.909], [-4.612, -2.648, 7.91], [-1.553, 2.661, 7.91], [-4.623, 2.659, 9.66], [-6.146, -0.001, 9.662], [-3.08, 0.011, 9.663], [-3.079, 5.331, 9.82], [-7.678, 2.646, 9.864], [-4.607, -2.64, 9.865], [-1.565, 2.662, 9.866], [-4.609, -0.795, 10.37], [-6.078, 1.725, 10.372], [-3.163, 1.739, 10.37], [-4.602, 4.379, 10.413], [-1.493, 4.487, 10.415], [-1.602, -0.868, 10.418], [-6.154, -3.552, 10.485], [-4.666, 3.465, 12.664], [-6.808, -0.45, 12.664], [-2.354, -0.353, 12.672], [-4.644, -2.316, 12.692], [-1.826, 2.459, 12.69], [-7.364, 2.519, 12.695], [-4.612, 0.891, 13.607], [-3.068, 5.324, 13.909], [-5.776, 3.794, 15.518], [-3.74, -1.437, 15.454], [-6.527, -1.569, 15.48], [-3.021, 2.805, 15.48], [-1.509, 0.451, 15.475], [-7.048, 1.309, 15.466], [-4.615, 0.865, 16.973], [-3.071, 5.354, 17.023], [-6.737, -0.385, 18.563], [-4.629, -2.237, 18.566], [-7.3, 2.473, 18.51], [-1.862, 2.433, 18.336], [-4.647, 3.38, 18.541], [-2.429, -0.313, 18.52], [-4.582, 1.03, 20.266], [-3.087, 5.174, 20.177]]}, "structure_relaxed_in_r2scan": {"lattice_angstrom": [[-1.538, 7.993, 0.0], [-6.153, -5.329, 0.0], [0.176, 5.498, 36.63]], "species": ["Si", "Lu", "Lu", "Si", "Si", "Lu", "Si", "Si", "Lu", "Lu", "Lu", "Si", "Lu", "C", "C", "C", "C", "C", "C", "C", "Si", "Si", "Si", "Si", "Si", "Si", "Si", "C", "C", "C", "C", "C", "C", "C", "Si", "Si", "Si", "Si", "Si", "Si", "Si", "C", "C", "C", "C", "C", "C", "C", "Si", "Si", "Si", "Si", "Si", "Si", "Si", "C", "C", "C", "C", "C", "C", "C", "Si", "Si", "Si", "Si", "Si", "Si", "Si", "C", "C", "C", "C", "C", "C", "C", "Si", "Si", "Si", "Si", "Si", "Si", "Si", "C", "C", "C", "C", "C", "C", "C", "Si", "Si", "Si", "Si", "Si", "Si", "Si", "C", "C", "C", "C", "C", "C", "C", "Si", "Si", "Si", "Si", "Si", "Si", "Si", "C", "C", "C", "C", "C", "C", "C", "Si", "Si", "Si", "Si", "Si", "Si", "Si", "C", "C", "C", "C", "C", "C", "C", "Si", "Si", "Si", "Si", "Si", "Si", "Si", "Si", "Si", "Si", "Lu", "Lu", "Lu", "Lu", "Lu", "Lu", "Si", "Lu", "Si", "Lu", "Si", "Lu", "Lu", "Si", "Lu", "Lu", "Lu", "Si", "Si", "Lu", "Lu"], "cartesian_positions_angstrom": [[-5.35, 1.074, -15.155], [-2.115, 6.334, -15.177], [-3.271, 3.057, -15.345], [-1.174, 1.139, -15.069], [-3.194, -2.66, -14.581], [-6.008, -1.689, -14.986], [-6.42, 0.602, -13.093], [-1.885, 2.436, -13.128], [-3.469, -0.343, -12.543], [-0.154, 0.349, -12.177], [-2.794, 5.179, -12.149], [-6.237, -1.652, -12.191], [-4.643, 2.606, -12.072], [-3.055, -1.76, -10.484], [-4.544, 0.891, -10.456], [-6.166, 3.517, -10.474], [-3.111, 3.564, -10.408], [-1.584, 6.219, -10.372], [-1.51, 0.859, -10.359], [-6.145, -1.76, -10.318], [-3.021, 1.77, -9.772], [-4.656, 4.478, -9.794], [-4.569, -0.874, -9.786], [-6.168, 1.717, -9.794], [-1.553, -0.889, -9.733], [-6.136, -3.556, -9.739], [-1.552, 4.445, -9.727], [-4.629, 4.448, -7.889], [-3.068, 1.784, -7.872], [-6.144, 1.769, -7.892], [-4.603, -0.881, -7.883], [-1.548, -0.893, -7.84], [-6.144, -3.555, -7.86], [-1.546, 4.44, -7.85], [-4.612, 2.667, -7.258], [-3.074, 0.008, -7.231], [-1.535, 7.983, -7.243], [-6.146, -0.001, -7.246], [-3.088, 5.329, -7.232], [-4.611, -2.656, -7.239], [-1.538, 2.662, -7.232], [-4.614, -2.661, -5.344], [-6.152, 0.0, -5.349], [-3.079, 0.004, -5.338], [-4.616, 2.667, -5.355], [0.004, -0.002, -5.347], [-1.536, 2.663, -5.341], [-3.08, 5.324, -5.34], [-6.151, -3.553, -4.72], [-1.538, 4.44, -4.72], [-4.615, -0.886, -4.718], [-6.15, 1.777, -4.722], [-1.539, -0.888, -4.721], [-3.078, 1.779, -4.72], [-4.617, 4.44, -4.719], [-6.153, -3.553, -2.831], [-1.538, 4.441, -2.831], [-4.615, -0.888, -2.831], [-6.153, 1.776, -2.831], [-1.538, -0.888, -2.831], [-3.077, 1.776, -2.831], [-4.615, 4.441, -2.831], [-1.538, 0.888, -2.204], [-3.077, 3.553, -2.204], [-6.153, -1.776, -2.204], [-1.538, 6.217, -2.204], [-3.077, -1.776, -2.204], [-4.615, 0.888, -2.204], [-6.153, 3.553, -2.204], [-1.538, 0.888, -0.317], [-3.077, 3.553, -0.317], [-6.153, -1.776, -0.317], [-1.538, 6.217, -0.317], [-3.077, -1.776, -0.317], [-4.615, 0.888, -0.317], [-6.153, 3.553, -0.317], [-4.615, -2.664, 0.314], [-6.153, 0.0, 0.314], [-3.077, 0.0, 0.314], [-4.615, 2.664, 0.314], [0.0, 0.0, 0.314], [-1.538, 2.664, 0.314], [-3.077, 5.329, 0.314], [-4.615, -2.664, 2.206], [-6.153, 0.0, 2.206], [-3.077, 0.0, 2.206], [-4.615, 2.664, 2.206], [0.0, 0.0, 2.206], [-1.538, 2.664, 2.206], [-3.077, 5.329, 2.206], [-1.538, 0.888, 2.831], [-3.077, 3.553, 2.831], [-6.153, -1.776, 2.831], [-1.538, 6.217, 2.831], [-3.077, -1.776, 2.831], [-4.615, 0.888, 2.831], [-6.153, 3.553, 2.831], [-1.53, 0.886, 4.725], [-3.084, 3.556, 4.715], [-6.158, -1.782, 4.725], [-1.539, 6.21, 4.715], [-3.071, -1.771, 4.715], [-4.614, 0.889, 4.717], [-6.156, 3.558, 4.726], [-6.153, -3.552, 5.375], [-1.548, 4.432, 5.35], [-4.615, -0.894, 5.335], [-6.159, 1.778, 5.335], [-1.526, -0.892, 5.352], [-3.07, 1.78, 5.335], [-4.618, 4.454, 5.35], [-6.16, 1.78, 7.209], [-4.614, -0.895, 7.209], [-3.071, 1.782, 7.209], [-4.622, 4.461, 7.246], [-1.552, 4.425, 7.246], [-1.519, -0.894, 7.247], [-6.152, -3.552, 7.303], [-4.618, 2.666, 7.815], [-6.153, -0.002, 7.814], [-3.075, 0.002, 7.814], [-3.077, 5.327, 7.897], [-7.674, 2.653, 7.915], [-4.613, -2.642, 7.918], [-1.557, 2.655, 7.915], [-4.625, 2.664, 9.655], [-6.148, -0.007, 9.653], [-3.071, 0.008, 9.652], [-3.076, 5.33, 9.836], [-7.663, 2.638, 9.872], [-4.605, -2.627, 9.879], [-1.574, 2.653, 9.876], [-4.606, -0.748, 10.406], [-6.042, 1.701, 10.411], [-3.198, 1.716, 10.403], [-4.608, 4.372, 10.407], [-1.48, 4.48, 10.407], [-1.598, -0.858, 10.406], [-6.154, -3.555, 10.486], [-4.639, 3.551, 12.699], [-6.93, -0.457, 12.7], [-2.282, -0.428, 12.688], [-4.663, -2.277, 12.685], [-1.85, 2.438, 12.699], [-7.322, 2.525, 12.718], [-4.612, 0.876, 13.23], [-3.088, 5.336, 14.059], [-5.782, 3.81, 15.546], [-3.727, -1.426, 15.562], [-6.525, -1.559, 15.496], [-3.02, 2.826, 15.583], [-1.506, 0.479, 15.516], [-7.062, 1.323, 15.549], [-4.623, 0.883, 16.997], [-3.052, 5.378, 17.125], [-6.728, -0.346, 18.657], [-4.629, -2.239, 18.606], [-7.282, 2.512, 18.569], [-1.855, 2.444, 18.454], [-4.632, 3.39, 18.587], [-2.44, -0.31, 18.619], [-4.6, 1.032, 20.289], [-3.09, 5.179, 20.256]]}}], "notes_on_the_results": {"notes": ["the search could add or remove atoms at the chemical potentials given, as if from a reservoir, and the interface energy includes what that gained; had the two crystals been their only source, with pure elements left over, the same cells would give 1.59 J/m², or less if those elements reacted in turn"]}, "run_times": ["structure search with the learned potential PET-MAD (163 atoms): 650 s on 16 vCPUs (AMD EPYC).", "r²SCAN relaxation in our DFT code (163 atoms): 409 s on 16 vCPUs (Intel Xeon).", "r²SCAN single point in our DFT code (163 atoms): 369 s on 16 vCPUs (Intel Xeon)."]}